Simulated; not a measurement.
{"material": "amorphous SiO₂/largely crystalline HfO₂ with an oxide layer of Mg, at 10.9×10¹⁴ cations/cm²", "family": "thinner and thicker dipole layers between amorphous silica and largely crystalline hafnia", "design": {"dopant": "Mg", "codopant": null, "share": 50, "cations": 12}, "added_cations_1e14_per_cm2": {"Mg": 10.88}, "method": "Learned potentials made this structure. NEP89 quenched the two films, and PET-MAD relaxed them, and then, with every mass set to 25 u, melted the middle of the stack at 5000 K, held it at 3200 K for 4.5 ps, cooled it to 1400 K in 9 ps and then to 100 K, and relaxed it. r²SCAN at 500 eV (PAW, Γ point, dipole correction) then relaxed it for up to 12 steps, towards 0.12 eV/Å. Atoms tagged 0 stayed where the potentials put them, and those tagged 2 moved as one body. The undoped stacks' and crystalline oxides' values were calculated beforehand in the DFT code, with the same PAW files. A threshold shift is the vacuum step of a blank, which is the same stack with a layer of HfO₂, less this stack's. The blank's layer has as many cations as this one. What HSE06 adds to the blank is taken from a blank with eight. No cell was tested for whether bonds still join the silica to the hafnia.", "check_against_measurements": "At this dose the method failed its check. With La, Al and Y, mean shifts from the blank were 0.37 V off, where predicting no shift gives 0.29, though the three came out in the measured order. From the stack with no layer, which wasn't the check's zero, they were 0.20 V off. The measured values were interpolated or scaled from other doses, and the other elements and quantities are unchecked at this one. Measured with Mg alone, in other stacks: −0.2 V (Ritzenthaler et al., ICICDT 2015) and −0.5 V (Sato et al., VLSI Symposium 2008), both at unknown doses.", "limits": "There is no silicon channel, gate metal or fixed charge, and the layer was put at the interface by hand. The potentials have no explicit long-range electrostatics. PET-MAD's energies favour large dipoles more than r²SCAN's do, so it probably exaggerates differences between layers. The slab's free faces can set its gap. The melt's height is fixed by an assumed volume for each oxide, which the added thickness mostly repeats.", "note": "This is one small glass. Its step scatters from glass to glass by 0.6 to 1.2 V, depending on the layer, so only the mean of many is a prediction. A state's shares are as the DFT code divides it among the atoms, and another division would give other shares.", "zero_of_the_shifts": "The blank only adds HfO₂ to HfO₂, which should shift nothing, yet its vacuum step lies 0.41 ± 0.05 V from that of the stack with no layer, for an unknown cause. So the zero of these shifts is unsure by about that much, and those from the blank were mostly more negative than the measured ones.", "threshold_shift_of_all_cells_V": {"mean": -0.498, "standard_error": 0.091, "cells": 128, "mean_from_the_stack_with_no_layer": -0.088}, "r2SCAN": {"vacuum_step_hafnia_less_silica_eV": -0.73, "slab_gap_eV": 4.343, "highest_filled_state_shares": {"O": 0.93, "Si": 0.0, "Hf": 0.05, "Mg": 0.02}, "lowest_empty_state_shares": {"O": 0.39, "Si": 0.0, "Hf": 0.6, "Mg": 0.0}, "threshold_shift_V": -0.708, "largest_force_left_eV_per_angstrom": 0.039, "dopants": {"Mg": {"effective_coordination_number": 4.21, "oxygen_bond_angstrom": 2.007, "share_of_its_oxygens_on_Si": 0.59, "share_of_its_oxygens_on_Hf": 0.62}}, "Si_O_Si_bridges": 38, "oxygens_on_one_Si": 20, "O_O_bonds": 0}, "structure_from_the_learned_potentials": {"cell_angstrom": [10.5, 10.5, 29.0], "elements": "O Si Si O O Si Si O O Si O O O O O O Si Si O O O O O Si O O O O O Si O O Si Si Si O O O O O Si O Si O O Si O Si O O O O O O Si Si Si O Si O Si O O O O O Si Si Si O O O O O Hf O O O O O Hf O Hf O Hf O O O O Hf O O O O O Hf O Hf Hf O Hf O O Hf Hf O O O O Hf O O Hf O O Hf Hf O Hf Hf O Hf Hf O O O Hf O O O O Hf O Hf O O Hf Hf O O O O O O O O Mg Mg O Mg O O O O Mg Mg Mg Mg Mg O O Mg Mg O O Mg Mg O", "tags": "100010010110110111110011000011111010011100101100100110011100101100100111222212212121221211222221122221211212112212211212111111212112211222111111111111111111111111111111", "positions_angstrom": [[1.999, 2.562, 10.943], [0.858, 0.258, 6.77], [0.683, 7.931, 6.423], [0.767, 7.976, 8.053], [6.749, 7.65, 14.231], [5.648, 7.048, 6.677], [1.409, 3.101, 6.836], [4.297, 6.098, 13.326], [6.904, 7.275, 5.625], [3.067, 9.638, 11.365], [10.329, 7.213, 11.319], [8.52, 2.298, 8.298], [3.991, 1.739, 9.212], [8.131, 8.463, 11.704], [2.857, 6.079, 8.142], [4.458, 1.984, 11.774], [10.3, 5.3, 14.509], [5.003, 1.237, 10.414], [5.495, 3.146, 13.876], [2.064, 9.004, 10.251], [10.346, 3.455, 6.577], [1.143, 9.414, 5.889], [2.599, 2.829, 13.524], [9.748, 8.668, 11.405], [4.306, 6.373, 6.021], [8.108, 4.556, 7.076], [7.948, 8.412, 7.71], [8.141, 2.042, 5.825], [10.351, 9.655, 12.543], [7.785, 2.711, 9.732], [9.535, 4.87, 15.894], [1.226, 5.251, 10.053], [4.277, 7.102, 12.06], [8.178, 8.204, 6.089], [6.621, 9.036, 11.348], [1.36, 10.481, 8.293], [1.685, 6.778, 5.895], [2.46, 0.364, 12.246], [6.62, 9.35, 9.744], [10.42, 4.258, 13.236], [8.206, 0.493, 6.378], [6.148, 6.028, 7.825], [9.764, 0.156, 13.711], [6.993, 0.261, 7.473], [8.766, 1.259, 13.066], [1.802, 6.852, 16.145], [1.627, 2.932, 8.423], [8.802, 3.104, 6.902], [9.993, 9.367, 9.919], [5.395, 8.51, 7.406], [6.852, 3.969, 9.328], [8.913, 3.074, 10.867], [3.558, 6.504, 10.735], [9.749, 0.4, 6.893], [2.838, 5.842, 6.548], [2.82, 2.81, 9.502], [6.742, 4.103, 14.377], [6.33, 5.099, 15.606], [6.639, 9.308, 8.142], [1.596, 1.596, 6.202], [2.869, 1.941, 12.268], [2.412, 4.269, 6.263], [5.765, 7.659, 11.628], [6.58, 1.616, 10.205], [9.667, 7.594, 5.899], [8.064, 9.692, 5.384], [2.78, 5.574, 9.684], [0.899, 9.18, 9.144], [7.376, 5.182, 8.394], [8.478, 5.993, 9.192], [0.506, 0.551, 14.69], [3.611, 4.187, 9.692], [4.46, 6.384, 21.805], [4.13, 8.133, 23.616], [2.982, 9.884, 23.19], [6.939, 4.634, 23.57], [6.01, 6.328, 17.821], [9.383, 8.137, 23.613], [6.982, 9.887, 21.61], [8.548, 7.942, 16.564], [0.318, 1.134, 22.083], [8.052, 0.789, 18.868], [5.575, 4.633, 22.091], [5.843, 2.763, 17.79], [2.985, 2.883, 23.187], [1.687, 4.639, 23.566], [6.373, 10.299, 12.321], [6.988, 6.378, 21.608], [3.388, 6.942, 16.312], [4.421, 1.222, 18.093], [4.458, 2.884, 21.797], [4.456, 9.886, 21.805], [9.709, 6.387, 21.8], [1.685, 1.134, 23.556], [9.382, 4.639, 23.616], [6.901, 9.867, 19.533], [0.472, 8.109, 19.844], [8.238, 6.384, 23.193], [5.573, 1.136, 22.095], [9.38, 1.13, 23.611], [8.236, 2.885, 23.198], [3.738, 4.266, 15.988], [1.732, 2.888, 21.604], [1.79, 2.766, 19.486], [6.659, 1.34, 13.676], [6.988, 2.884, 21.612], [3.441, 3.229, 18.446], [9.708, 2.888, 21.808], [0.51, 1.166, 19.977], [7.108, 2.733, 19.421], [9.702, 9.884, 21.795], [6.941, 8.134, 23.562], [7.124, 6.481, 19.493], [1.732, 9.881, 21.603], [1.737, 6.383, 21.603], [4.801, 4.597, 17.607], [4.41, 7.976, 18.077], [4.127, 1.138, 23.616], [1.745, 9.802, 19.396], [2.984, 6.383, 23.191], [1.214, 8.31, 15.605], [1.661, 10.282, 16.206], [1.898, 6.506, 19.512], [1.0, 6.581, 17.588], [3.624, 5.935, 18.708], [5.73, 1.203, 20.007], [0.323, 4.638, 22.089], [7.777, 2.867, 14.624], [1.689, 8.136, 23.56], [8.841, 3.206, 18.748], [8.142, 8.318, 19.405], [8.236, 9.883, 23.192], [6.938, 1.138, 23.571], [7.063, 8.999, 15.566], [2.989, 0.953, 19.465], [4.129, 4.63, 23.61], [0.322, 8.137, 22.085], [5.57, 8.135, 22.091], [0.815, 2.858, 17.696], [8.727, 5.941, 18.421], [6.157, 4.585, 19.86], [0.904, 4.654, 19.851], [5.674, 8.011, 19.908], [3.01, 8.212, 19.728], [5.402, 8.319, 16.335], [5.41, 9.956, 18.172], [5.079, 6.823, 15.069], [9.846, 8.156, 15.09], [2.851, 9.367, 17.611], [0.403, 3.924, 11.283], [4.402, 10.2, 10.587], [8.811, 9.701, 14.609], [0.429, 10.309, 17.731], [7.439, 4.863, 13.123], [8.778, 3.278, 12.893], [10.216, 6.436, 9.583], [7.931, 5.992, 16.53], [3.824, 4.236, 14.026], [9.634, 7.766, 18.294], [3.443, 8.468, 12.408], [9.551, 6.646, 13.998], [2.326, 3.039, 16.421], [9.806, 1.469, 18.375], [3.078, 1.229, 16.487], [1.344, 5.704, 15.049], [7.882, 6.747, 12.916], [10.027, 4.496, 17.896], [6.286, 0.352, 15.217]]}, "structure_after_r2SCAN": {"cell_angstrom": [10.5, 10.5, 29.0], "elements": "O Si Si O O Si Si O O Si O O O O O O Si Si O O O O O Si O O O O O Si O O Si Si Si O O O O O Si O Si O O Si O Si O O O O O O Si Si Si O Si O Si O O O O O Si Si Si O O O O O Hf O O O O O Hf O Hf O Hf O O O O Hf O O O O O Hf O Hf Hf O Hf O O Hf Hf O O O O Hf O O Hf O O Hf Hf O Hf Hf O Hf Hf O O O Hf O O O O Hf O Hf O O Hf Hf O O O O O O O O Mg Mg O Mg O O O O Mg Mg Mg Mg Mg O O Mg Mg O O Mg Mg O", "tags": "100010010110110111110011000011111010011100101100100110011100101100100111222212212121221211222221122221211212112212211212111111212112211222111111111111111111111111111111", "positions_angstrom": [[1.967, 2.445, 10.897], [0.858, 0.258, 6.77], [0.683, 7.931, 6.423], [0.767, 7.976, 8.053], [6.725, 7.543, 13.95], [5.648, 7.048, 6.677], [1.409, 3.101, 6.836], [4.309, 5.933, 13.156], [6.904, 7.275, 5.625], [3.089, 9.543, 11.318], [10.485, 7.26, 11.084], [8.52, 2.298, 8.298], [3.99, 1.7, 9.132], [8.152, 8.318, 11.568], [2.857, 6.079, 8.142], [4.369, 1.892, 11.698], [10.265, 5.101, 14.204], [4.965, 1.172, 10.351], [5.404, 2.954, 13.719], [2.082, 8.945, 10.207], [10.346, 3.455, 6.577], [1.143, 9.414, 5.889], [2.527, 2.656, 13.52], [9.758, 8.625, 11.306], [4.306, 6.373, 6.021], [8.108, 4.556, 7.076], [7.948, 8.412, 7.71], [8.141, 2.042, 5.825], [10.296, 9.466, 12.584], [7.738, 2.671, 9.698], [9.505, 4.642, 15.569], [1.182, 5.137, 9.953], [4.287, 6.996, 11.951], [8.178, 8.204, 6.089], [6.633, 8.898, 11.288], [1.36, 10.481, 8.293], [1.685, 6.778, 5.895], [2.436, 0.23, 12.222], [6.62, 9.347, 9.726], [10.406, 4.011, 12.993], [8.206, 0.493, 6.378], [6.148, 6.028, 7.825], [9.718, 0.09, 13.65], [6.993, 0.261, 7.473], [8.678, 1.076, 12.907], [1.744, 6.647, 15.792], [1.627, 2.932, 8.423], [8.802, 3.104, 6.902], [10.004, 9.49, 9.914], [5.395, 8.51, 7.406], [6.852, 3.969, 9.328], [8.916, 2.955, 10.775], [3.471, 6.485, 10.663], [9.749, 0.4, 6.893], [2.838, 5.842, 6.548], [2.824, 2.751, 9.486], [6.666, 3.924, 14.107], [6.261, 4.971, 15.261], [6.639, 9.308, 8.142], [1.596, 1.596, 6.202], [2.804, 1.806, 12.222], [2.412, 4.269, 6.263], [5.782, 7.491, 11.443], [6.536, 1.589, 10.18], [9.667, 7.594, 5.899], [8.064, 9.692, 5.384], [2.732, 5.505, 9.651], [0.899, 9.18, 9.144], [7.376, 5.182, 8.394], [8.468, 5.984, 9.214], [0.489, 0.622, 14.512], [3.594, 4.136, 9.71], [4.285, 6.051, 21.446], [3.955, 7.8, 23.257], [2.807, 9.551, 22.831], [6.764, 4.301, 23.21], [5.817, 5.995, 17.53], [9.208, 7.804, 23.254], [6.807, 9.554, 21.251], [8.527, 7.61, 16.181], [0.143, 0.801, 21.724], [7.849, 0.442, 18.439], [5.4, 4.3, 21.732], [5.726, 2.463, 17.425], [2.81, 2.55, 22.828], [1.512, 4.306, 23.207], [6.322, 10.124, 12.27], [6.813, 6.045, 21.249], [3.336, 6.699, 15.962], [4.274, 0.982, 17.786], [4.283, 2.551, 21.438], [4.281, 9.553, 21.446], [9.534, 6.054, 21.441], [1.51, 0.801, 23.197], [9.207, 4.306, 23.257], [6.699, 9.556, 19.183], [0.274, 7.78, 19.507], [8.063, 6.051, 22.834], [5.398, 0.803, 21.736], [9.205, 0.797, 23.252], [8.061, 2.552, 22.839], [3.522, 3.903, 15.849], [1.557, 2.555, 21.244], [1.621, 2.431, 19.101], [6.587, 1.165, 13.61], [6.813, 2.551, 21.253], [3.433, 2.911, 18.452], [9.533, 2.555, 21.449], [0.316, 0.832, 19.617], [6.971, 2.408, 19.05], [9.527, 9.551, 21.436], [6.766, 7.8, 23.203], [6.976, 6.161, 19.137], [1.557, 9.548, 21.244], [1.562, 6.05, 21.244], [4.596, 4.267, 17.444], [4.245, 7.673, 17.805], [3.952, 0.805, 23.257], [1.559, 9.48, 19.065], [2.809, 6.05, 22.832], [1.157, 8.081, 15.177], [1.556, 9.982, 15.93], [1.694, 6.197, 19.168], [0.909, 6.395, 17.206], [3.423, 5.657, 18.408], [5.586, 0.915, 19.661], [0.148, 4.305, 21.73], [7.708, 2.721, 14.46], [1.514, 7.803, 23.201], [8.72, 2.848, 18.379], [7.936, 8.019, 18.942], [8.061, 9.55, 22.833], [6.764, 0.805, 23.212], [7.039, 8.789, 15.375], [2.777, 0.61, 19.077], [3.954, 4.297, 23.252], [0.147, 7.804, 21.726], [5.396, 7.802, 21.732], [0.758, 2.532, 17.272], [8.606, 5.611, 18.092], [6.002, 4.252, 19.497], [0.714, 4.334, 19.452], [5.518, 7.682, 19.585], [2.825, 7.898, 19.426], [5.436, 8.064, 16.17], [5.118, 9.664, 17.946], [5.092, 6.646, 14.875], [9.774, 7.954, 14.667], [2.653, 8.987, 17.278], [0.303, 3.741, 11.068], [4.375, 10.142, 10.502], [8.834, 9.67, 14.642], [0.262, 9.967, 17.392], [7.354, 4.611, 12.812], [8.742, 3.068, 12.752], [10.252, 6.382, 9.449], [7.895, 5.71, 16.207], [3.782, 4.126, 13.935], [9.505, 7.466, 17.932], [3.536, 8.392, 12.359], [9.475, 6.399, 13.628], [2.049, 2.589, 15.638], [9.638, 1.1, 17.99], [2.98, 0.915, 16.165], [1.31, 5.505, 14.684], [7.749, 6.508, 12.635], [9.922, 4.143, 17.568], [6.23, 0.166, 15.132]]}, "run_times": ["melt and quench of 2 cells with the learned potential PET-MAD, 64 runs (168 atoms): 2,048 to 5,435 s each on 4 vCPUs (AMD EPYC, Intel Xeon).", "r²SCAN relaxation, 128 runs (168 atoms): 111 to 1,016 s each on 16 vCPUs (AMD EPYC, Intel Xeon).", "HSE06 single point, 4 runs (168 atoms): 385 to 671 s each on 16 vCPUs (AMD EPYC, Intel Xeon)."]}